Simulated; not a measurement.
{"formula": "KBr", "space_group": "Pm-3m", "property": "relaxed structure and formation energy", "method": {"name": "r²SCAN+rVV10", "program": "dft", "known_error": "On compounds with a large volume per atom in our tests, it missed measured formation enthalpies by 0.06 eV per atom and volumes by 1.7% on average. Its competing phases and elements may have used one too. Put on one zero, their energies agreed within 0.13 meV per atom in nine of ten, but about one magnetic run in fifty ended in another state."}, "notes": ["A learned potential took the relaxation's first steps, and DFT finished it. No distortion of lower symmetry was looked for, except any that an order of spins or orbitals brings, so the crystal may be unstable against one.", "The hull is built from a list of measured and predicted phases of these elements, in the same method. Most of those were relaxed by a learned potential and then loosely by DFT, which in a few left the potential's cell as it was.", "The formation energy is relative to bcc K and solid Br₂.", "A real form can lie above another if it is made at high pressure or temperature. DFT can also misrank two forms, as r²SCAN puts rutile above anatase, and hcp Co above bcc.", "The gap of a halide in r²SCAN+rVV10 is typically 25 to 35% too narrow, by our tests."], "values": {"formation_energy_eV_per_atom": -1.947, "energy_above_hull_meV_per_atom": 33, "cohesive_energy_eV_per_atom": 3.15, "band_gap_eV": 4.81, "gap_is_direct": false, "least_direct_gap_eV": 5.11, "density_g_per_cm3": 3.25, "volume_Å3_per_atom": 30.38, "magnetic_order": "none", "dimensions_of_bonding": 3, "is_polar": false, "nearest_neighbours_Å": {"K–Br": 3.4}, "neighbours": {"K": "8 Br at 3.40 Å [KBr₈ cube]", "Br": "8 K at 3.40 Å"}, "shortest_distances_of_other_pairs_Å": {"K–K": 3.93}, "lowest_mixture_of_other_formulas": [{"formula": "K6Br5", "space_group": "C2/m", "share_of_atoms": 0.733, "formation_energy_eV_per_atom": -1.762, "structure_is_from": "Alexandria"}, {"formula": "K3Br5", "space_group": "C2", "share_of_atoms": 0.267, "formation_energy_eV_per_atom": -1.442, "structure_is_from": "Alexandria"}], "energy_above_that_mixture_meV_per_atom": -270}, "measured": ["Measured on KBr (phase not stated): band gap 7.4 eV (from Wannier series limit, n=1 and 2 lines, optical exciton series).", "Measured on KBr (rock salt, Fm-3m): band gap 7.4 eV (mostly low-temperature values).", "Measured on KBr (Fm-3m): band gap 7.5 eV.", "Measured on KBr (rock-salt, Fm-3m): band gap 7.5 eV (approximate).", "Measured on KBr (phase not stated): band gap 7.4 eV (single crystal, direct).", "Measured on KBr (Fm-3m): band gap 7.4 eV.", "Measured on KBr (NaCl structure, Fm-3m): cohesive energy 3.12 eV per atom.", "Measured on KBr (Fm-3m): cohesive energy 142 kcal/mol (six-coordinate structure).", "Measured on KBr (NaCl type, Fm-3m): density 2.75 g/cm³ (293 K, X-ray).", "Measured on KBr (rocksalt, Fm-3m): density 2.75 g/cm³.", "Measured on KBr (Fm-3m): formation enthalpy -393.8 kJ/mol, or -2.0407 eV/atom (single crystal, 298.15 K, solution calorimetry).", "Measured on KBr (NaCl type, Fm-3m): formation enthalpy -94.12 kcal/mol, or -2.041 eV/atom (298 K).", "Measured on KBr (Fm-3m): formation enthalpy -392.17 kJ/mol (298 K).", "Measured on KBr (Fm-3m): volume 35.69 Å³/atom (diffraction).", "Measured on KBr (Fm-3m): volume 35.94 Å³/atom (diffraction)."], "structure": {"cell": {"a": 3.931}, "sites": [["K", "1a", 0, 0, 0], ["Br", "1b", 0.5, 0.5, 0.5]], "relaxed_in": "r²SCAN+rVV10", "before_relaxation": {"source": "a calculated one from the Materials Project", "space_group": "Pm-3m", "cell": {"a": 4.043}, "sites": [["K", "1a", 0, 0, 0], ["Br", "1b", 0.5, 0.5, 0.5]]}}, "notes_on_the_results": {"notes": ["The crystal lies 33 meV per atom above another structure of this formula, a measured one (COD 9008650) in space group Fm-3m. That structure has a formation energy of −1.979 eV per atom and 35.5 Å³ per atom, and is listed with 2 atoms in its primitive cell. On its own mesh of k-points, that structure's gap is 5.0 eV in r²SCAN+rVV10.", "The relaxed crystal is itself among the listed phases, one from the Materials Project, and the Materials Project or the COD lists a sample in its space group.", "No moments survive from a start with parallel spins.", "The band gap is indirect, from M to Γ. The least direct gap lies at Γ."]}, "run_times": {"relaxation_and_ground_state": ["r²SCAN+rVV10 single point, 2 runs (2 atoms): 5 s (686 k-points) and 6 s (128 k-points, spin-polarised) on 4 vCPUs (AMD EPYC).", "r²SCAN+rVV10 relaxation (2 atoms, 128 k-points, 5 steps): 6 s on 4 vCPUs (AMD EPYC).", "r²SCAN+rVV10 single point with band energies, 2 runs (2 atoms, 128 k-points): 4 s (bands at 6 k-points) and 5 s (bands at 45 k-points) on 4 vCPUs (AMD EPYC).", "Together these used 1.7 vCPU-minutes."]}}